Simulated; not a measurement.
{"formula": "SrGaAlSe4", "space_group": "P4/nbm", "property": "vacancy", "of": {"defect": "Ga vacancy", "charge": 0}, "method": {"name": "r²SCAN+rVV10 supercell, relaxed in a fixed cell", "program": "dft", "known_error": "In 25 pure metals the vacancy's energy was 0.3 eV from the measured one on average and up to 1.1 eV off, and five vacancies other than O's in compounds with a gap were 0.2 to 1.1 eV too low; no alloy or metallic compound was checked, and of magnetic compounds only two oxides, whose O vacancies were 0.3 and 0.9 eV too high."}, "notes": ["It is in a supercell of 84 atoms that repeats every 10.9 Å.", "In the compound the chemical potential of Ga is at most its element's, and wherever it is lower, the vacancy costs less by as much.", "Only the neutral defect was calculated, though in a crystal with a gap a charged one may cost less.", "The remaining notes are on the crystal's structure and ground state.", "The gap in r²SCAN+rVV10 is typically 20 to 30% too narrow, by our tests."], "values": {"formation_energy_with_its_atom_put_in_its_element_eV": 4.58, "the_same_with_no_atom_moved_eV": 4.95, "element_as": "α-Ga (space group Cmce)", "change_of_net_moment_muB": 1.0}, "structure": {"origin_choice": 2, "cell": {"a": 7.733, "c": 6.201}, "sites": [["Sr", "2a", 0.25, 0.25, 0], ["Ga", "2d", 0.75, 0.25, 0.5], ["Al", "2c", 0.75, 0.25, 0], ["Se", "8m", 0.0814, 0.9186, 0.2468]], "relaxed_in": "r²SCAN+rVV10", "starting_structure": "a calculated one, made by putting other elements into a structure from the Materials Project or the Crystallography Open Database and relaxing it with the learned potential PET-OMat"}, "ground_state": {"method": "r²SCAN+rVV10", "program": "dft", "energy_above_hull_meV_per_atom": 8, "magnetic_order": "none"}, "notes_on_the_results": {"notes": ["Relaxing moves the nearest atoms: 4 Se by between 0.57 Å inwards and 0.05 Å outwards. The only distance that shortens by 0.4 Å or more, to under 3.6 Å, is Se–Se, from 3.69 to 2.46 Å.", "The crystal's gap in r²SCAN+rVV10 is 2.26 eV, and the vacancy leaves 1.0 electrons in it, about 0.3 eV above the valence band, and 1.0 empty states in it, about 0.9 eV above the valence band, and 2.0 empty states in it, about 2.0 eV above the valence band. Further filled levels lie up to about 0.1 eV above the valence band.", "A learned potential (PET-OMat) gave DFT its first guess. It also pushed the atoms around this vacancy to look for other minima, and the lowest that it reached in that way led DFT to a higher form. Three further starting structures for DFT had a new bond between two of the vacancy's anions, or one anion moved into the empty site. One of the first kind gave the lowest form. Also relaxed: the same site from a pushed guess, 0.24 eV higher (its largest move is Se's 0.81 Å, its shortest new contact is Se–Se at 2.46 Å and its highest filled level lies about 0.4 eV above the valence band); the same site from its first guess, 0.33 eV higher (its largest move is Se's 0.04 Å)."]}, "run_times": {"this_property": ["The learned potential PET-OMat, relaxations of a supercell with a vacancy (83 atoms, 1 defect position): 37 s on 16 vCPUs (AMD EPYC).", "r²SCAN+rVV10 relaxation in a fixed cell, 11 runs (4 k-points): from 41 s (83 atoms, 6 steps) to 1.8 min (83 atoms, spin-polarised, 5 steps) on 16 vCPUs (AMD EPYC), summing to 12 min.", "r²SCAN+rVV10 single point, 15 runs (83 atoms, spin-polarised): from 34 s to 95 s (both of those: 4 k-points) on 16 vCPUs (AMD EPYC), summing to 15 min.", "r²SCAN+rVV10 single point, 2 runs (14 atoms): 10 s (24 k-points) and 15 s (48 k-points) on 4 vCPUs (AMD EPYC).", "Together these used 7.3 vCPU-hours.", "Its runs, timed or not, include those on the perfect crystal, but not any shared ones behind its element's energy."]}}